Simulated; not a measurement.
{"formula": "BaBiAs", "space_group": "C2/m", "property": "optical response and colour of a metal", "method": {"name": "r²SCAN+rVV10", "program": "dft", "known_error": "In our tests on 21 metals, its reflectance near 633 nm missed the measured one by 4 percentage points in the median, but by 19 to 28 in copper, TiN and AuAl₂, and in an earlier test by 38 in VN."}, "notes": ["The spectrum is that of independent particles, without local fields or spin–orbit coupling. The free electrons' damping isn't calculated, but taken as 0.1 eV. The transitions between bands are smeared by 0.1 eV, and their lifetimes, which would smooth peaks and dips, are left out.", "A reflectance is a flat surface's at normal incidence, and the colour is that of its mirror reflection in daylight. They and ε are means over polarisations. The film is free-standing and has that mean ε, and the sunlight is AM1.5G. The sphere is far smaller than the wavelength, and a value for a range is a mean over photon energy. The dip is the lowest clear local minimum from 390 to 750 nm, and its place is only rough.", "The lowest plasmon is taken as the first energy at which ε₁ rises through zero with an ε₂ under 2, or under 5 if that zero is sharp. The strongest peak of energy loss can lie far higher. Over 8 eV ε₁ often grazes zero, so the plasmon can be many eV wide, and another zero could have counted. Its energy hasn't been tested against measurement."], "caution": "The crystal's structure or ground state is in some doubt; see the notes after the results.", "values": {"unscreened_plasma_energy_of_free_electrons_eV": 1.81, "least_unscreened_plasma_energy_over_polarisations_eV": 1.49, "polarisation_of_plasmon_and_onset": "in the direction in which the crystal conducts best", "lowest_plasmon_eV": 11.16, "interband_onset_eV": null, "reflectance_percent": {"450 nm": 36, "550 nm": 41, "633 nm": 38, "650 nm": 38}, "permittivity_at_633_nm": {"ε1": 4.0, "ε2": 11}, "dip_in_reflectance": {"wavelength_nm": 480, "reflectance_percent": 35}, "interband_ε2": {"0.5 eV": 38, "0.75 eV": 28, "1 eV": 21, "1.25 eV": 15, "1.5 eV": 16, "2 eV": 11, "3 eV": 11, "5 eV": 7.4}, "colour_CIELAB": {"L*": 69, "a*": -2, "b*": 4, "C*": 4}, "sunlight_absorbed_by_an_opaque_piece_percent": 58, "daylight_through_a_10_nm_film_percent": 39, "width_of_hyperbolic_range_eV": 0.0, "absorption_of_a_small_sphere_in_water_um2_per_um3": {"400 to 700 nm": 14, "700 to 1350 nm": 6.4}, "mean_interband_ε2_from_800_to_2500_nm": 22}, "structure": {"cell": {"a": 11.257, "b": 4.658, "c": 8.16, "beta": 98.08}, "sites": [["Ba", "4i", 0.106, 0, 0.3214], ["Bi", "4i", 0.3454, 0, 0.038], ["As", "4i", 0.4048, 0, 0.3791]], "relaxed_in": "r²SCAN+rVV10", "starting_structure": "a calculated one from the Alexandria database"}, "ground_state": {"method": "r²SCAN+rVV10", "program": "dft", "energy_above_hull_meV_per_atom": 87, "magnetic_order": "none"}, "notes_on_the_results": {"notes": ["The free electrons' plasma energy is 1.81 eV (2.3 at 34° from a, 1.5 at 26° from c and 1.5 along b). The plasmon is given for light polarised in the direction in which the crystal conducts best. That polarisation's ε₁ first rises through zero at 0.25 eV, but with an ε₂ of 72 that is too damped to count as a plasmon. The lowest zero that is sharp, or has little loss, is the plasmon at 11.16 eV.", "Up to 8 eV, the mean ε₂ of the transitions between bands has local peaks of 38 at 0.5 eV and 11 at 3.7 eV. For light polarised in the direction in which the crystal conducts best, the ε₂ of the transitions between bands is already over 1 at 0.3 eV, the lowest energy that is looked at, so no onset is given. A clear window, in which it stays under 1 just above the plasmon, is looked for only where the plasmon lies under 5 eV.", "At 633 nm, by axis, ε is −1.8 + 18i at 46° from a, 6.2 + 6.9i along b and 7.5 + 7.4i at 38° from c. Depending on the polarisation, the reflectance runs from 30 to 54%, a contrast of 24 points.", "The absorption of a small sphere of it in water has no strong, clear peak between 0.5 and 5 eV, but rises to 68 μm² per μm³ by 5 eV. The sphere's plasmon needs ε₁ near −3.5 and a small ε₂.", "From 2.92 eV to 5.03 eV, ε₁ is negative for one polarisation and positive for another, and that is the widest of several such stretches. But to count as hyperbolic it has to be larger in size than ε₂ in both, and no such range is 0.05 eV wide. Within that stretch it comes nearest at 3.77 eV, where ε is −5.7 + 14i at 36° from c and 4.5 + 11i at 28° from a.", "The remaining notes are on the crystal's structure and ground state.", "Another structure of this formula, one built by analogy with a form of BaSbAs, in space group P2_1/m, lies 85 meV per atom below the crystal."]}, "run_times": {"this_property": ["r²SCAN+rVV10 single point with independent-particle optics (6 atoms, 300 k-points, 108 bands, k·p interpolation between the k-points): 3.9 min on 4 vCPUs (Intel Xeon)."]}}